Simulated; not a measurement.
{"formula": "Zr5ZnIn3", "space_group": "P6_3/mcm", "property": "orbital make-up of the electronic states", "method": {"name": "r²SCAN, with Löwdin's projections of the states", "program": "our DFT code", "known_error": "In our tests on 61 crystals, our DFT code and VASP agreed within 0.05 eV on a centre and 1 point on a share nine times in ten, but another choice of orbitals often changes a share by 10 to 60% of itself, and typically moves a centre by 0.1 eV, or by 0.3 for an early metal's d and 0.7 for a metal's p."}, "notes": ["Our DFT code projects the states on free atoms' orbitals, made orthogonal by Löwdin's method, and our own script averages over energy, so counts and shares are approximate.", "A shell's centre is the mean energy of the middle 80% of its filled states, over all its element's atoms, and its marks are the means around their 10% and 90% points. Its count includes its share of the bonds, so a formally empty shell has one too.", "In our tests against measurement (in arXiv:1505.05245 and arXiv:2007.11150), r²SCAN put the d states of Zn and Cd 1.6 to 3.2 eV too high.", "Energies are from the Fermi level, and states are counted down to −17 eV. A shell may have gaps between its marks, so its centre is a mean and needn't be a level. Weight in a distant band can pull a mark far out, and the centre too.", "Densities of states are of both spins, and are converged to about 5%, except beside narrow peaks and in dips. Those at the Fermi level are averaged over about 0.1 eV, so beside a steep edge they take in its tail.", "The rest of the states lies in shells that aren't named, such as most elements' outer s, or in no orbital, as between the atoms. Most metals' empty p shells aren't projected on, so their neighbours' counts and shares take in part of that weight.", "These states are calculated without spin–orbit coupling, which would split In 5p."], "caution": "The crystal's structure or ground state is in some doubt; see the notes after the results.", "structure": {"cell": {"a": 8.71, "c": 5.931}, "sites": [["Zr", "4d", "1/3", "2/3", 0], ["Zr", "6g", 0.2703, 0, 0.25], ["Zn", "2b", 0, 0, 0], ["In", "6g", 0.6198, 0, 0.25]], "relaxed_in": "r²SCAN", "starting_structure": "a guess, made by putting other elements into another crystal's structure, and relaxing or resizing it with learned potentials"}, "values": {"filled_shells": {"Zr 4d": {"electrons_per_atom": 3.1, "centre_eV": -1.36, "lower_mark_eV": -4.4, "upper_mark_eV": -0.2}, "Zn 3d": {"electrons_per_atom": 9.9, "centre_eV": -7.24, "lower_mark_eV": -7.4, "upper_mark_eV": -7.0}, "In 5s": {"electrons_per_atom": 1.2, "centre_eV": -5.74, "lower_mark_eV": -7.2, "upper_mark_eV": -3.3}, "In 5p": {"electrons_per_atom": 2.5, "centre_eV": -1.9, "lower_mark_eV": -4.6, "upper_mark_eV": -0.6}}, "states_at_the_fermi_level_per_eV_per_atom": 0.72, "mean_states_per_eV_per_atom_in_ranges_from_the_fermi_level": {"−1.5 to 0 eV": 1.03, "−0.3 to 0 eV": 0.9, "0 to 0.3 eV": 0.87, "0 to 1.5 eV": 0.59}, "shares_at_the_fermi_level_percent": {"Zr 4d": 79, "In 5p": 13, "In 5s": 1, "the rest": 7}, "states_at_the_fermi_level_per_eV_per_atom_of_its_element": {"Zr 4d": 1.03, "Zn 3d": 0.013, "In 5s": 0.017, "In 5p": 0.28}}, "ground_state": {"method": "r²SCAN", "program": "our DFT code", "energy_above_hull_meV_per_atom": 0, "magnetic_order": "antiferromagnetic"}, "notes_on_the_results": {"notes": ["Within 1.5 eV of the Fermi level the density of states, per eV and atom and averaged over about 0.1 eV, is highest (1.37) at −0.75 eV. It stays above half of that from −1.93 to +0.33 eV, which reaches beyond those 1.5 eV. Within 1.5 eV of the Fermi level it is lowest (0.35) at +1.05 eV.", "The remaining notes are on the crystal's structure and ground state.", "Only some starts reach its moments, and DFT often gives such a metal moments that the real one lacks, so this one's may not be real.", "In its magnetic order, a distortion shifts atoms by up to 0.01 Å, which is averaged out in the structure that is given."]}, "run_times": {"this_property": ["Our DFT code, r²SCAN single point with density of states (36 atoms, 75 k-points, 486-point k-mesh for the density of states, spin-polarised): 3.3 min on 16 vCPUs (AMD EPYC)."]}}